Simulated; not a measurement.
{"material": "Hf₂Au on N-terminated diamond(110)", "family": "contacts to diamond", "design": {"semiconductor": "diamond", "face": "(110)", "contact": "Hf2Au", "termination": "N"}, "name": "Hf₂Au on N-terminated diamond(110)", "semiconductor": "diamond", "semiconductor_face": "(110)", "contact": "Hf2Au", "contact_structure": "relaxed from COD 1510176", "contact_space_group": "I4/mmm", "spin": "none, so any magnetic order is left out", "terminating_element": "N", "segregated_element": null, "method": "Periodic cells of alternating semiconductor and contact, each with two interfaces and its own orientation of the contact, which takes the strain. The learned potential PET-MAD chose each cell's endings and arrangement. Our DFT code then relaxed all but the semiconductor's middle in r²SCAN (PAW, 480 eV). A barrier joins r²SCAN's Fermi level to the bulk's HSE06 band edges through the electrostatic potential in that middle, with spin–orbit coupling in the valence edge. It and the interface energy are means of the cell's two interfaces. The interface energy is against the bulk semiconductor and the strained contact, whose strain energy is the learned potential's, at the chemical potentials given, which are in the middle of any range that is left free, and against the pure element for any added atoms. That with no reservoir has each cell at the potentials that favour it least, of those that the two crystals allow. A relaxation has settled once its forces are under 0.12 eV/Å and the next step promises under 0.03 eV, or once they are under 0.35 eV/Å and two steps have gained under 0.03 eV.", "check_against_measurements": {"summary": "This method failed its comparison with measurements on such contacts. Against published hole barriers of 38 contacts on bare or terminated diamond, it was 0.62 eV off (root mean square), and 0.31 eV too high on average. The difference between two contacts or terminations was 0.66 eV off, which ties with the 0.67 eV of predicting none. Compounds and interface energies are unchecked. That comparison came before terminated faces were made to keep their order, and a rerun of most of those cases was no better. The calculated gap is 5.30 eV, against a measured 5.47 (as quoted by Baumann and Nemanich, Journal of Applied Physics 83, 2072, 1998). So these values are this method's, and aren't known to be a real contact's.", "properties": {}}, "notes": ["with one cell, the barrier is that of the arrangement found, and another search could give a different one", "every interface is clean and at 0 K; the search lets the outer 3 to 4 Å of each crystal mix, which for a reactive metal can take up most or all of the contact, as that may be only 11 Å thick", "the search is short and can miss the lowest arrangement, and the barriers have no image lowering or band bending", "the k-mesh is shifted to leave out the zone's centre, so states at a band's very edge aren't sampled; a negative barrier means that the Fermi level lies in the band, and its size is rough", "VASP supplied the band edges' small steps from the k-mesh to the true extrema, and the spin–orbit shift", "each face has one terminating atom for each of its outer atoms, and the search favoured arrangements that keep that layer on it under the contact"], "electron_barrier_eV": 2.52, "hole_barrier_eV": 2.78, "hse06_band_gap_eV": 5.3, "interface_energy_J_per_m2": 3.59, "interface_energy_with_no_reservoir_J_per_m2": 3.59, "values_are": "means over the cells", "cells_without_a_result": 0, "barrier_standard_error_eV": 0.17, "barrier_standard_error_is": "from the 0.17 eV by which such a contact's cells usually scatter", "chemical_potentials_against_the_elements_eV": {"C": 0.0, "Hf": -0.35, "Au": -0.69}, "cells": [{"contact_face": "(001)", "contact_strains_percent": [4.6, -1.4], "area_angstrom2": 53.8, "formula": "C156Au15Hf30N24", "electron_barrier_eV": 2.52, "hole_barrier_eV": 2.78, "interface_energy_J_per_m2": 3.59, "k_mesh": [4, 4, 1], "largest_force_eV_per_angstrom": 0.203, "relaxation_settled": true, "thickest_mixed_layer_angstrom": 0.0, "contact_atoms": 45, "contact_atoms_over_3.6_angstrom_from_the_semiconductors": 35, "structure_from_the_learned_potential": {"lattice_angstrom": [[0.0, 7.121, 0.0], [-7.553, 0.0, 0.0], [3.5, 2.805, 35.757]], "species": ["Au", "Au", "Au", "Au", "Au", "Hf", "Hf", "Hf", "Hf", "Hf", "N", "N", "N", "N", "N", "N", "N", "N", "N", "N", "N", "N", "C", "C", "C", "C", "C", "C", "C", "C", "C", "C", "C", "C", "C", "C", "C", "C", "C", "C", "C", "C", "C", "C", "C", "C", "C", "C", "C", "C", "C", "C", "C", "C", "C", "C", "C", "C", "C", "C", "C", "C", "C", "C", "C", "C", "C", "C", "C", "C", "C", "C", "C", "C", "C", "C", "C", "C", "C", "C", "C", "C", "C", "C", "C", "C", "C", "C", "C", "C", "C", "C", "C", "C", "C", "C", "C", "C", "C", "C", "C", "C", "C", "C", "C", "C", "C", "C", "C", "C", "C", "C", "C", "C", "C", "C", "C", "C", "C", "C", "C", "C", "C", "C", "C", "C", "C", "C", "C", "C", "C", "C", "C", "C", "C", "C", "C", "C", "C", "C", "C", "C", "C", "C", "C", "C", "C", "C", "C", "C", "C", "C", "C", "C", "C", "C", "C", "C", "C", "C", "C", "C", "C", "C", "C", "C", "C", "C", "C", "C", "C", "C", "C", "C", "C", "C", "C", "C", "N", "N", "N", "N", "N", "N", "N", "N", "N", "N", "N", "N", "Hf", "Hf", "Hf", "Hf", "Hf", "Au", "Au", "Au", "Au", "Au", "Hf", "Hf", "Hf", "Hf", "Hf", "Hf", "Hf", "Hf", "Hf", "Hf", "Au", "Au", "Au", "Au", "Au", "Hf", "Hf", "Hf", "Hf", "Hf", "Hf", "Hf", "Hf", "Hf", "Hf"], "cartesian_positions_angstrom": [[-5.661, 4.014, -11.609], [-4.319, 1.076, -11.561], [-2.642, 5.314, -11.55], [-1.106, 2.713, -11.553], [-6.989, 6.949, -11.556], [-1.881, 0.451, -9.885], [-4.772, 5.97, -9.791], [-6.535, 2.06, -9.788], [-3.413, 3.027, -9.767], [-0.353, 4.994, -9.769], [-3.09, 6.945, -8.272], [-0.687, 1.068, -8.269], [-3.371, 1.171, -8.237], [-0.409, 6.842, -8.23], [-4.294, 4.603, -8.213], [-7.041, 3.406, -8.205], [-4.693, 3.309, -8.158], [-6.641, 4.696, -8.156], [-2.21, 3.448, -8.1], [-1.568, 4.567, -8.104], [-5.449, 6.964, -8.076], [-5.884, 1.045, -8.078], [-1.048, 1.786, -6.972], [-2.734, 6.21, -6.974], [-3.589, 1.782, -6.909], [-3.968, 5.31, -6.909], [-0.19, 6.223, -6.91], [-7.369, 2.69, -6.912], [-4.858, 2.65, -6.884], [-2.348, 2.675, -6.889], [-6.477, 5.347, -6.882], [-1.427, 5.331, -6.888], [-5.217, 6.234, -6.848], [-6.118, 1.766, -6.845], [-2.545, -0.011, -5.706], [-1.235, 0.888, -5.704], [-3.739, 0.878, -5.673], [-0.034, 0.007, -5.682], [-3.809, 4.428, -5.668], [-7.538, 3.562, -5.67], [-5.022, 3.553, -5.661], [-6.33, 4.444, -5.658], [-6.267, 0.878, -5.633], [-1.292, 4.449, -5.644], [-2.49, 3.554, -5.646], [-5.05, -0.006, -5.637], [-2.518, 6.23, -4.414], [-1.261, 1.781, -4.421], [-0.006, 6.236, -4.412], [-0.003, 2.671, -4.404], [-3.776, 5.339, -4.412], [-3.777, 1.778, -4.409], [-5.038, 2.665, -4.4], [-6.298, 5.344, -4.404], [-1.26, 5.342, -4.403], [-6.3, 1.779, -4.394], [-2.521, 2.666, -4.4], [-5.032, 6.228, -4.391], [0.0, 0.0, -3.147], [-1.259, 4.451, -3.147], [0.0, 3.561, -3.147], [-1.259, 0.89, -3.147], [-5.036, 0.0, -3.147], [-6.294, 4.451, -3.147], [-5.036, 3.561, -3.147], [-6.294, 0.89, -3.147], [-2.518, 0.0, -3.147], [-3.777, 4.451, -3.147], [-2.518, 3.561, -3.147], [-3.777, 0.89, -3.147], [-6.294, 1.78, -1.888], [0.0, 6.231, -1.888], [-6.294, 5.341, -1.888], [0.0, 2.67, -1.888], [-3.777, 1.78, -1.888], [-5.036, 6.231, -1.888], [-3.777, 5.341, -1.888], [-5.036, 2.67, -1.888], [-1.259, 1.78, -1.888], [-2.518, 6.231, -1.888], [-1.259, 5.341, -1.888], [-2.518, 2.67, -1.888], [-5.036, 3.561, -0.629], [-6.294, 0.89, -0.629], [-5.036, 0.0, -0.629], [-6.294, 4.451, -0.629], [-2.518, 3.561, -0.629], [-3.777, 0.89, -0.629], [-2.518, 0.0, -0.629], [-3.777, 4.451, -0.629], [0.0, 3.561, -0.629], [-1.259, 0.89, -0.629], [0.0, 0.0, -0.629], [-1.259, 4.451, -0.629], [-3.777, 5.341, 0.629], [-5.036, 2.67, 0.629], [-3.777, 1.78, 0.629], [-5.036, 6.231, 0.629], [-1.259, 5.341, 0.629], [-2.518, 2.67, 0.629], [-1.259, 1.78, 0.629], [-2.518, 6.231, 0.629], [-6.294, 5.341, 0.629], [-7.553, 2.67, 0.629], [-6.294, 1.78, 0.629], [-7.553, 6.231, 0.629], [-2.518, 0.0, 1.888], [-3.777, 4.451, 1.888], [-2.518, 3.561, 1.888], [-3.777, 0.89, 1.888], [0.0, 0.0, 1.888], [-1.259, 4.451, 1.888], [0.0, 3.561, 1.888], [-1.259, 0.89, 1.888], [-5.036, 0.0, 1.888], [-6.294, 4.451, 1.888], [-5.036, 3.561, 1.888], [-6.294, 0.89, 1.888], [-1.259, 1.78, 3.147], [-2.518, 6.231, 3.147], [-1.259, 5.341, 3.147], [-2.518, 2.67, 3.147], [-6.294, 1.78, 3.147], [-7.553, 6.231, 3.147], [-6.294, 5.341, 3.147], [-7.553, 2.67, 3.147], [-3.777, 1.78, 3.147], [-5.036, 6.231, 3.147], [-3.777, 5.341, 3.147], [-5.036, 2.67, 3.147], [-1.267, 0.888, 4.395], [-3.776, 4.45, 4.401], [-6.29, 4.448, 4.403], [-7.558, 0.001, 4.395], [-5.032, 3.559, 4.399], [0.003, 3.561, 4.402], [-2.523, 3.556, 4.409], [-6.297, 0.884, 4.4], [-2.523, 0.001, 4.406], [-1.262, 4.444, 4.4], [-3.777, 0.888, 4.412], [-5.035, 0.003, 4.412], [-7.553, 6.228, 5.641], [-1.267, 1.778, 5.645], [-5.041, 2.664, 5.651], [-0.002, 2.664, 5.652], [-6.294, 5.341, 5.66], [-2.523, 6.23, 5.66], [-3.779, 5.342, 5.655], [-6.297, 1.771, 5.66], [-2.525, 2.666, 5.668], [-1.263, 5.341, 5.653], [-5.035, 6.232, 5.676], [-3.781, 1.78, 5.676], [-0.026, 7.12, 6.885], [-5.009, 3.559, 6.891], [-1.239, 0.886, 6.887], [-3.807, 4.449, 6.895], [-7.534, 3.56, 6.906], [-6.325, 4.435, 6.911], [-2.489, 3.574, 6.921], [-1.284, 4.453, 6.912], [-6.269, 0.878, 6.928], [-2.55, 0.004, 6.93], [-5.069, 7.124, 6.956], [-3.748, 0.886, 6.954], [-0.184, 6.235, 8.097], [-1.078, 1.776, 8.097], [-7.372, 2.66, 8.131], [-3.944, 5.333, 8.138], [-4.872, 2.683, 8.134], [-6.486, 5.313, 8.152], [-6.106, 1.784, 8.156], [-1.443, 5.348, 8.145], [-2.335, 2.692, 8.166], [-2.707, 6.227, 8.169], [-5.254, 6.217, 8.215], [-3.572, 1.794, 8.225], [-0.847, 1.044, 9.327], [-0.406, 6.966, 9.327], [-4.085, 4.561, 9.347], [-4.738, 3.45, 9.35], [-7.217, 3.314, 9.4], [-6.816, 4.597, 9.447], [-1.593, 4.701, 9.43], [-5.889, 1.163, 9.482], [-2.949, 6.849, 9.489], [-2.002, 3.406, 9.469], [-5.622, 6.938, 9.515], [-3.208, 1.078, 9.53], [-5.96, 2.986, 11.008], [-7.338, 5.925, 11.036], [-1.555, 2.013, 11.043], [-2.897, 4.934, 11.032], [-4.42, 0.404, 11.133], [-6.872, 1.032, 12.789], [-5.206, 5.273, 12.792], [-1.983, 6.891, 12.81], [-3.68, 2.662, 12.807], [-0.618, 3.953, 12.86], [-5.953, 3.222, 14.681], [-4.429, 0.407, 14.622], [-2.897, 4.713, 14.657], [-1.42, 1.84, 14.708], [-7.426, 6.092, 14.716], [-0.663, 3.966, 16.67], [-6.679, 1.111, 16.668], [-5.154, 5.398, 16.651], [-3.675, 2.545, 16.649], [-2.179, 6.821, 16.662], [-2.92, 4.683, 18.537], [-1.409, 1.834, 18.506], [-7.445, 6.103, 18.466], [-5.934, 3.261, 18.452], [-4.424, 0.406, 18.538], [-0.624, 3.963, 20.34], [-6.68, 1.12, 20.352], [-5.205, 5.387, 20.354], [-3.685, 2.552, 20.339], [-2.145, 6.816, 20.331], [-2.93, 4.695, 22.289], [-1.386, 1.822, 22.293], [-7.461, 6.072, 22.344], [-5.935, 3.256, 22.386], [-4.407, 0.442, 22.329]]}, "structure_relaxed_in_r2scan": {"lattice_angstrom": [[0.0, 7.121, 0.0], [-7.553, 0.0, 0.0], [3.507, 2.829, 35.886]], "species": ["Au", "Au", "Au", "Au", "Au", "Hf", "Hf", "Hf", "Hf", "Hf", "N", "N", "N", "N", "N", "N", "N", "N", "N", "N", "N", "N", "C", "C", "C", "C", "C", "C", "C", "C", "C", "C", "C", "C", "C", "C", "C", "C", "C", "C", "C", "C", "C", "C", "C", "C", "C", "C", "C", "C", "C", "C", "C", "C", "C", "C", "C", "C", "C", "C", "C", "C", "C", "C", "C", "C", "C", "C", "C", "C", "C", "C", "C", "C", "C", "C", "C", "C", "C", "C", "C", "C", "C", "C", "C", "C", "C", "C", "C", "C", "C", "C", "C", "C", "C", "C", "C", "C", "C", "C", "C", "C", "C", "C", "C", "C", "C", "C", "C", "C", "C", "C", "C", "C", "C", "C", "C", "C", "C", "C", "C", "C", "C", "C", "C", "C", "C", "C", "C", "C", "C", "C", "C", "C", "C", "C", "C", "C", "C", "C", "C", "C", "C", "C", "C", "C", "C", "C", "C", "C", "C", "C", "C", "C", "C", "C", "C", "C", "C", "C", "C", "C", "C", "C", "C", "C", "C", "C", "C", "C", "C", "C", "C", "C", "C", "C", "C", "C", "N", "N", "N", "N", "N", "N", "N", "N", "N", "N", "N", "N", "Hf", "Hf", "Hf", "Hf", "Hf", "Au", "Au", "Au", "Au", "Au", "Hf", "Hf", "Hf", "Hf", "Hf", "Hf", "Hf", "Hf", "Hf", "Hf", "Au", "Au", "Au", "Au", "Au", "Hf", "Hf", "Hf", "Hf", "Hf", "Hf", "Hf", "Hf", "Hf", "Hf"], "cartesian_positions_angstrom": [[-5.666, 4.007, -11.706], [-4.297, 1.052, -11.507], [-2.682, 5.314, -11.657], [-1.084, 2.698, -11.66], [-7.038, 6.963, -11.512], [-1.89, 0.446, -9.902], [-4.76, 5.943, -9.792], [-6.569, 2.069, -9.791], [-3.384, 3.015, -9.734], [-0.392, 5.0, -9.734], [-3.085, 6.958, -8.254], [-0.692, 1.052, -8.254], [-3.374, 1.189, -8.21], [-0.404, 6.821, -8.21], [-4.242, 4.645, -8.209], [-7.09, 3.366, -8.207], [-4.699, 3.341, -8.169], [-6.633, 4.669, -8.168], [-2.186, 3.412, -8.097], [-1.593, 4.599, -8.097], [-5.474, 6.944, -8.085], [-5.857, 1.067, -8.085], [-1.05, 1.77, -6.953], [-2.729, 6.24, -6.953], [-3.58, 1.793, -6.908], [-3.956, 5.328, -6.918], [-0.198, 6.216, -6.907], [-7.375, 2.681, -6.919], [-4.852, 2.684, -6.892], [-2.328, 2.673, -6.883], [-6.478, 5.327, -6.892], [-1.451, 5.338, -6.884], [-5.227, 6.233, -6.861], [-6.104, 1.778, -6.86], [-2.55, 0.008, -5.693], [-1.225, 0.884, -5.69], [-3.748, 0.891, -5.668], [-0.028, -0.002, -5.67], [-3.798, 4.445, -5.666], [-7.535, 3.566, -5.668], [-5.011, 3.57, -5.66], [-6.324, 4.444, -5.657], [-6.27, 0.89, -5.642], [-1.291, 4.456, -5.64], [-2.484, 3.56, -5.643], [-5.061, 0.002, -5.645], [-2.521, 6.235, -4.417], [-1.259, 1.78, -4.415], [-0.002, 6.23, -4.407], [-0.003, 2.67, -4.409], [-3.775, 5.342, -4.409], [-3.774, 1.783, -4.406], [-5.034, 2.671, -4.405], [-6.294, 5.344, -4.403], [-1.263, 5.347, -4.398], [-6.297, 1.783, -4.397], [-2.516, 2.669, -4.401], [-5.031, 6.232, -4.399], [0.0, 0.0, -3.147], [-1.259, 4.451, -3.147], [0.0, 3.561, -3.147], [-1.259, 0.89, -3.147], [-5.036, 0.0, -3.147], [-6.294, 4.451, -3.147], [-5.036, 3.561, -3.147], [-6.294, 0.89, -3.147], [-2.518, 0.0, -3.147], [-3.777, 4.451, -3.147], [-2.518, 3.561, -3.147], [-3.777, 0.89, -3.147], [-6.294, 1.78, -1.888], [0.0, 6.231, -1.888], [-6.294, 5.341, -1.888], [0.0, 2.67, -1.888], [-3.777, 1.78, -1.888], [-5.036, 6.231, -1.888], [-3.777, 5.341, -1.888], [-5.036, 2.67, -1.888], [-1.259, 1.78, -1.888], [-2.518, 6.231, -1.888], [-1.259, 5.341, -1.888], [-2.518, 2.67, -1.888], [-5.036, 3.561, -0.629], [-6.294, 0.89, -0.629], [-5.036, 0.0, -0.629], [-6.294, 4.451, -0.629], [-2.518, 3.561, -0.629], [-3.777, 0.89, -0.629], [-2.518, 0.0, -0.629], [-3.777, 4.451, -0.629], [0.0, 3.561, -0.629], [-1.259, 0.89, -0.629], [0.0, 0.0, -0.629], [-1.259, 4.451, -0.629], [-3.777, 5.341, 0.629], [-5.036, 2.67, 0.629], [-3.777, 1.78, 0.629], [-5.036, 6.231, 0.629], [-1.259, 5.341, 0.629], [-2.518, 2.67, 0.629], [-1.259, 1.78, 0.629], [-2.518, 6.231, 0.629], [-6.294, 5.341, 0.629], [-7.553, 2.67, 0.629], [-6.294, 1.78, 0.629], [-7.553, 6.231, 0.629], [-2.518, 0.0, 1.888], [-3.777, 4.451, 1.888], [-2.518, 3.561, 1.888], [-3.777, 0.89, 1.888], [0.0, 0.0, 1.888], [-1.259, 4.451, 1.888], [0.0, 3.561, 1.888], [-1.259, 0.89, 1.888], [-5.036, 0.0, 1.888], [-6.294, 4.451, 1.888], [-5.036, 3.561, 1.888], [-6.294, 0.89, 1.888], [-1.259, 1.78, 3.147], [-2.518, 6.231, 3.147], [-1.259, 5.341, 3.147], [-2.518, 2.67, 3.147], [-6.294, 1.78, 3.147], [-7.553, 6.231, 3.147], [-6.294, 5.341, 3.147], [-7.553, 2.67, 3.147], [-3.777, 1.78, 3.147], [-5.036, 6.231, 3.147], [-3.777, 5.341, 3.147], [-5.036, 2.67, 3.147], [-1.259, 0.892, 4.403], [-3.775, 4.454, 4.403], [-6.294, 4.452, 4.407], [-7.551, 0.001, 4.401], [-5.034, 3.563, 4.4], [-0.001, 3.562, 4.406], [-2.519, 3.56, 4.407], [-6.294, 0.894, 4.409], [-2.518, 0.002, 4.407], [-1.26, 4.452, 4.408], [-3.778, 0.89, 4.414], [-5.037, 0.002, 4.413], [-7.552, 6.231, 5.654], [-1.262, 1.783, 5.657], [-5.032, 2.669, 5.654], [0.002, 2.669, 5.662], [-6.292, 5.345, 5.667], [-2.519, 6.228, 5.664], [-3.779, 5.344, 5.659], [-6.291, 1.783, 5.669], [-2.522, 2.669, 5.669], [-1.259, 5.342, 5.666], [-5.035, 6.233, 5.677], [-3.777, 1.779, 5.678], [-0.024, 7.121, 6.9], [-5.003, 3.555, 6.9], [-1.234, 0.888, 6.9], [-3.811, 4.452, 6.9], [-7.526, 3.566, 6.917], [-6.314, 4.444, 6.922], [-2.498, 3.565, 6.927], [-1.285, 4.44, 6.919], [-6.265, 0.889, 6.93], [-2.544, -0.005, 6.929], [-5.066, 7.125, 6.953], [-3.742, 0.88, 6.95], [-0.189, 6.234, 8.12], [-1.068, 1.776, 8.119], [-7.37, 2.682, 8.15], [-3.968, 5.337, 8.142], [-4.843, 2.671, 8.143], [-6.473, 5.327, 8.174], [-6.097, 1.794, 8.165], [-1.44, 5.326, 8.152], [-2.339, 2.681, 8.18], [-2.714, 6.214, 8.168], [-5.247, 6.239, 8.212], [-3.566, 1.767, 8.213], [-0.817, 1.068, 9.344], [-0.433, 6.945, 9.343], [-4.11, 4.598, 9.355], [-4.704, 3.411, 9.356], [-7.212, 3.342, 9.423], [-6.756, 4.643, 9.462], [-1.59, 4.671, 9.434], [-5.892, 1.188, 9.468], [-2.923, 6.82, 9.47], [-2.05, 3.365, 9.472], [-5.604, 6.958, 9.511], [-3.21, 1.051, 9.518], [-5.909, 3.001, 10.992], [-7.293, 5.926, 11.048], [-1.548, 2.051, 11.053], [-2.917, 4.983, 10.994], [-4.413, 0.432, 11.162], [-6.823, 1.033, 12.766], [-5.222, 5.301, 12.917], [-2.01, 6.942, 12.775], [-3.625, 2.686, 12.915], [-0.642, 3.989, 12.964], [-5.952, 3.233, 14.678], [-4.421, 0.43, 14.694], [-2.886, 4.75, 14.673], [-1.419, 1.828, 14.745], [-7.419, 6.151, 14.753], [-0.652, 3.99, 16.7], [-6.672, 1.152, 16.751], [-5.163, 5.396, 16.699], [-3.665, 2.578, 16.7], [-2.17, 6.833, 16.758], [-2.931, 4.701, 18.625], [-1.399, 1.853, 18.569], [-7.422, 6.126, 18.516], [-5.926, 3.288, 18.584], [-4.427, 0.416, 18.556], [-0.629, 3.994, 20.384], [-6.688, 1.127, 20.443], [-5.189, 5.43, 20.443], [-3.68, 2.553, 20.392], [-2.147, 6.838, 20.442], [-2.932, 4.675, 22.389], [-1.38, 1.878, 22.4], [-7.467, 6.076, 22.472], [-5.932, 3.276, 22.449], [-4.4, 0.472, 22.465]]}}], "run_times": ["structure search with the learned potential PET-MAD (225 atoms): 2,059 s on 16 vCPUs (AMD EPYC).", "r²SCAN relaxation in our DFT code (225 atoms): 814 s on 16 vCPUs (Intel Xeon).", "r²SCAN single point in our DFT code (225 atoms): 815 s on 16 vCPUs (AMD EPYC)."]}